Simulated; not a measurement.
{"material": "amorphous Sb₁₇Ge₅Se₄₆Te₃₂", "nominal_atomic_percent": {"Ge": 5.0, "Sb": 17.0, "Se": 46.0, "Te": 32.0}, "how_its_cells_were_made": "A learned potential (a NEP) cooled 6 melts of about 100 atoms (starting temperature 1200 K) at 0.7 K/ps, under 0.3 GPa, and another, PET-MAD, annealed them. VASP, in r²SCAN+rVV10 without spin, then relaxed each glass's atoms and volume at 0 K. The melts were cooled under a load, which was chosen to bring six trial glasses near their measured densities. So fast a quench leaves more disorder than a real glass has, and the composition may really crystallise or unmix.", "cells": 6, "density": {"method": "The volume that VASP's r²SCAN+rVV10 gave after the learned potential's quench.", "known_error": "It was about 4% under the measured density in 32 chalcogenide glasses and films.", "g_per_cm3": 5.18}, "thermal_conductivity": {"method": "Calculated by the harmonic theory of Allen and Feldman, in r²SCAN+rVV10 without spin, by our plane-wave PAW DFT code. That relaxed each cell's atoms again at its volume, to 0.003 eV/Å, and found its force constants by perturbation theory, at 300 eV and Γ. They were interpolated to 4×4×4 wavevectors. The long-ranged forces of the Born charges are left out in every cell, and the levels there are smeared by 0.05 eV. A mode's diffusivity sums its couplings to the others by the heat flux, and we gave that sum's delta function a Gaussian's standard deviation of 0.29 to 0.33 meV, which is four spacings of the lower half of the modes. The modes have Bose–Einstein statistics, and the structure is frozen at every temperature. Anharmonicity, the long free paths of sound waves, any electrons' heat and a film's interfaces are left out.", "known_error": "It usually reads low, and it failed its check on changes. For about 35 chalcogenide glasses and films at room temperature, it gave a median of about 0.75 of the measured value, and 0.6 to 1.15 for eight in ten. Most bulk selenides read about 0.7, as did Ge₂Sb₂Te₅, the best-measured film, while one laboratory's films and two Te-rich glasses mostly read high. It followed the changes among bulk Ge–Ga–Se glasses, but among like tellurides it did worse than assuming none. Other temperatures are unchecked, and many such glasses soften or crystallise below 600 K.", "numerical_tests": "In tests on about ten chalcogenide cells, another k-point moved the value at 300 K by up to 4%, and the recommended 500 eV by about 1% at most. Leaving out the Born charges' forces lowered it by 2 to 6%. VASP's force constants, with our own sum, gave 7% more in one cell. Twice the atoms moved GeSe₂'s by −1 ± 3%.", "cautions": ["Some of these results are doubtful; see the notes after them."], "at_300_k_w_per_m_k": 0.143, "its_standard_error_over_the_cells": 0.004, "by_cell_at_300_k_w_per_m_k": {"1": 0.135, "2": 0.148, "3": 0.138, "4": 0.134, "5": 0.156, "6": 0.146}, "thermal_diffusivity_at_300_k_mm2_per_s": 0.116, "by_temperature_w_per_m_k": {"100 K": 0.134, "150 K": 0.139, "200 K": 0.141, "250 K": 0.142, "300 K": 0.143, "400 K": 0.143, "500 K": 0.144, "600 K": 0.144}, "notes_on_the_results": {"cautions": ["In cells 2, 5 and 6, some interpolated modes away from Γ are imaginary, and are left out.", "In cell 6, halving or doubling the Gaussian changes the value at 300 K by 11%.", "In cell 6, halving or doubling the Gaussian changes the value at 100 K by 12%.", "Cell 6: Its response to a field was very uneven, or off by over 10% by the program's estimate, so it was run again without the field."]}}, "minimum_thermal_conductivity": {"method": "Cahill and Pohl's formula, for comparison, with the speeds of sound from Voigt's averages of VASP's r²SCAN+rVV10 elastic constants. For those a learned potential proposed how the ions follow a strain.", "known_error": "It reads high. For about 35 chalcogenides, the value at 300 K was a median 1.3 times the measured one, and 1.1 to 2.1 for eight in ten. Such cells' Young's moduli average about 14% under the measured ones, so the speeds are probably a little low.", "longitudinal_and_transverse_speeds_km_per_s": [2.14, 1.13], "at_300_k_w_per_m_k": 0.24, "at_high_temperature_w_per_m_k": 0.24}, "thermodynamics": {"method": "Our harmonic sums over the same r²SCAN+rVV10 modes of our DFT code, at constant volume.", "known_error": "They weren't checked against measurements. They leave out anharmonicity, expansion, the glass transition and the configurational entropy.", "heat_capacity_j_per_g_k": {"100 K": 0.192, "150 K": 0.217, "200 K": 0.228, "250 K": 0.234, "300 K": 0.238, "400 K": 0.241, "500 K": 0.243, "600 K": 0.244}, "vibrational_entropy_at_300_k_j_per_k_and_mole_of_atoms": 46.7, "zero_point_energy_mev_per_atom": 21.0}, "vibrations": {"method": "Our sums over the same harmonic r²SCAN+rVV10 modes and Allen–Feldman diffusivities of our DFT code, with the cells pooled. A participation ratio is 1 where all atoms share a mode's energy equally.", "known_error": "They weren't checked against measurements. In four cells of various glasses, VASP's wavenumbers agreed within about 5 cm⁻¹ (root mean square). So small a cell describes the lowest band poorly, and overstates a localised mode's participation ratio.", "columns": ["per cent of the modes", "their mean diffusivity in mm²/s", "per cent of the conductivity at 300 K", "their mean participation ratio at Γ"], "by_wavenumber_per_cm": {"0 to 20": [3.8, 0.457, 15.3, 0.42], "20 to 40": [11.5, 0.258, 26.3, 0.48], "40 to 60": [13.8, 0.186, 22.8, 0.46], "60 to 80": [13.2, 0.132, 15.4, 0.44], "80 to 100": [11.6, 0.09, 9.2, 0.37], "100 to 120": [7.2, 0.056, 3.5, 0.24], "120 to 140": [4.8, 0.034, 1.4, 0.13], "140 to 160": [4.7, 0.029, 1.2, 0.1], "160 to 180": [7.6, 0.034, 2.2, 0.15], "180 to 200": [6.5, 0.023, 1.3, 0.13], "200 to 220": [7.2, 0.017, 1.0, 0.11], "220 to 240": [3.0, 0.008, 0.2, 0.06], "240 to 260": [1.2, 0.002, 0.0, 0.04], "260 to 280": [1.7, 0.002, 0.0, 0.04], "280 to 300": [1.7, 0.004, 0.0, 0.04], "300 to 320": [0.4, 0.001, 0.0, 0.03]}}, "run_times": ["r²SCAN+rVV10 relaxation, perturbation theory and Allen–Feldman sums in our DFT code, 6 runs (97 to 103 atoms): 845 to 3,716 s each on 16 vCPUs (AMD EPYC).", "r²SCAN+rVV10 relaxation, perturbation theory with a field and Allen–Feldman sums in our DFT code (103 atoms): 3,728 s on 16 vCPUs (AMD EPYC)."]}